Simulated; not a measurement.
{"formula": "Yb4Hf3O12", "space_group": "P-1", "property": "orbital make-up of the electronic states", "method": {"name": "r²SCAN, with Löwdin's projections of the states", "program": "our DFT code", "known_error": "In our tests on 61 crystals, our DFT code and VASP agreed within 0.05 eV on a centre and 1 point on a share nine times in ten, but another choice of orbitals often changes a share by 10 to 60% of itself, and typically moves a centre by 0.1 eV, or by 0.3 for an early metal's d and 0.7 for a metal's p."}, "notes": ["Our DFT code projects the states on free atoms' orbitals, made orthogonal by Löwdin's method, and our own script averages over energy, so counts and shares are approximate.", "A shell's centre is the mean energy of the middle 80% of its filled states, over all its element's atoms, and its marks are the means around their 10% and 90% points. Its count includes its share of the bonds, so a formally empty shell has one too.", "What a shell has below the lowest energy that is counted, as in the 2s bands of N, O and F, is left out, so its count can be short.", "Energies are from the valence-band top, and states are counted down to −12 eV. A shell may have gaps between its marks, so its centre is a mean and needn't be a level. Weight in a distant band can pull a mark far out, and the centre too.", "The shares of the highest filled and the lowest empty state are means over any states that are degenerate with them. Those within 0.3 eV can differ, since a flatter band nearby can outweigh that state.", "The rest of the states lies in shells that aren't named, such as most elements' outer s, or in no orbital, as between the atoms. Most metals' empty p shells aren't projected on, so their neighbours' counts and shares take in part of that weight.", "The d shell of Yb is wide enough to take in part of the neighbours' states, so its weight in the filled states can be too high.", "These states are calculated without spin–orbit coupling, which would split Hf 5d and Yb 4f.", "The remaining notes are on the crystal's structure and ground state.", "r²SCAN binds trivalent Yb too weakly, by about 0.6 eV for each Yb atom beyond its usual error, and divalent YbCl₂ by 0.4, in our tests against measurement. It also puts Yb's filled 4f levels too high, which narrows the gap of a compound of divalent Yb or closes it.", "Beside the open 4f shell of trivalent Ce, Eu or Yb, the gap in r²SCAN usually opens at the 4f levels, and was 4 to 8 times too narrow in our tests on five oxides.", "With spin–orbit coupling a gap in r²SCAN is usually too narrow, so it needn't be nearer the real one than the gap without.", "r²SCAN can choose the wrong magnetic order, or give one to a crystal that really has none."], "caution": "The crystal's structure or ground state is in some doubt; see the notes after the results.", "values": {"filled_shells": {"Yb 5d": {"electrons_per_atom": 1.1, "centre_eV": -3.33, "lower_mark_eV": -4.6, "upper_mark_eV": -1.6}, "Yb 4f": {"electrons_per_atom": 13.1, "centre_eV": -1.34, "lower_mark_eV": -2.5, "upper_mark_eV": -0.3}, "Hf 5d": {"electrons_per_atom": 1.7, "centre_eV": -3.67, "lower_mark_eV": -4.7, "upper_mark_eV": -1.9}, "O 2p": {"electrons_per_atom": 4.9, "centre_eV": -2.65, "lower_mark_eV": -4.4, "upper_mark_eV": -1.0}}, "shares_within_0.3_eV_of_the_valence_band_top_percent": {"Yb 4f": 79, "O 2p": 19, "Yb 5d": 1, "Hf 5d": 1, "the rest": 1}, "shares_within_0.3_eV_of_the_conduction_band_bottom_percent": {"Yb 4f": 90, "O 2p": 8, "Yb 5d": 1, "the rest": 1}, "shares_of_the_highest_filled_state_percent": {"Yb 4f": 69, "O 2p": 29, "Hf 5d": 1, "Yb 5d": 1, "the rest": 1}, "shares_of_the_lowest_empty_state_percent": {"Yb 4f": 90, "O 2p": 7, "Yb 5d": 1, "Hf 5d": 1, "the rest": 1}}, "structure": {"cell": {"a": 6.25, "b": 6.278, "c": 6.442, "alpha": 99.77, "beta": 98.63, "gamma": 99.54}, "sites": [["Yb", "2i", 0.304, 0.135, 0.609], ["Yb", "2i", 0.3896, 0.6999, 0.8661], ["Hf", "1a", 0, 0, 0], ["Hf", "2i", 0.1498, 0.6036, 0.3275], ["O", "2i", 0.0252, 0.6771, 0.8867], ["O", "2i", 0.0795, 0.9161, 0.3066], ["O", "2i", 0.1726, 0.4291, 0.5741], ["O", "2i", 0.3151, 0.0673, 0.9408], ["O", "2i", 0.4121, 0.8125, 0.5666], ["O", "2i", 0.4146, 0.583, 0.179]], "relaxed_in": "r²SCAN", "starting_structure": "a guess, made by putting other elements into another crystal's structure, and relaxing or resizing it with learned potentials"}, "ground_state": {"method": "r²SCAN", "program": "our DFT code", "energy_above_hull_meV_per_atom": 0, "magnetic_order": "antiferromagnetic", "kind_of_order_is_decided_in_this_method": false}, "notes_on_the_results": {"notes": ["The remaining notes are on the crystal's structure and ground state.", "Learned potentials relaxed some other structures of this formula and put them higher, and DFT didn't calculate them, so one may still be lower.", "The magnetic order is undecided, since the lowest states are too close to rank with confidence.", "The gap depends on the order: in r²SCAN and on the same k-points, another state, with a net moment of 4.0 μB per formula unit, has a gap that is 0.08 eV narrower.", "The ground state's band edges weren't searched for again with spin–orbit coupling, so its gap with that may be too wide."]}, "run_times": {"this_property": ["Our DFT code, r²SCAN single point with density of states, with its SCF unconverged (38 atoms, 60 k-points, 378-point k-mesh for the density of states, spin-polarised): 14 min on 16 vCPUs (Intel Xeon).", "Our DFT code, r²SCAN single point with density of states (38 atoms, 60 k-points, 378-point k-mesh for the density of states, spin-polarised): 15 min on 32 vCPUs (Intel Xeon).", "Together these used 12 vCPU-hours."]}}